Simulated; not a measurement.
{"formula": "DyMoC2", "space_group": "Pnma", "property": "electric field gradients and quadrupole couplings", "method": {"name": "r²SCAN", "program": "our DFT code", "known_error": "In our tests on 74 crystals, 83 quadrupole couplings of various elements lay typically 10% from the measured ones, and within 25% four times in five, though small ones can be far off."}, "notes": ["The gradients are for atoms at rest. Vzz is the tensor's principal value of largest size. A coupling is the size of eQVzz/h, for the isotope's tabulated quadrupole moment Q (Stone, IAEA, INDC(NDS)-0833, 2021). A site's number counts its element's sites in the structure's order.", "In our tests on five metals of lanthanides with 4f in the core, each relaxed in both codes, our DFT code's and VASP's gradients at atoms other than the lanthanide and Pt differed by up to a quarter, and small ones and their asymmetries by more.", "Any hyperfine field from the 4f moments of Dy is left out.", "The remaining notes are on the crystal's structure and ground state.", "Dy is calculated as trivalent, with its 4f electrons held in the core, so their moment and levels are left out. Its PAW file is pslibrary's, regenerated with an added f projector that was set by agreement with VASP."], "caution": "Some of these results are doubtful; see the notes after them.", "structure": {"cell": {"a": 5.696, "b": 3.385, "c": 10.751}, "sites": [["Dy", "4c", 0.0872, 0.25, 0.1378], ["Mo", "4c", 0.401, 0.25, 0.8898], ["C", "4c", 0.1577, 0.25, 0.7527], ["C", "4c", 0.222, 0.25, 0.4828]], "relaxed_in": "r²SCAN", "starting_structure": "a calculated one from the Materials Project"}, "values": {"sites": {"Dy": {"Vzz_1e21_V_per_m2": null}, "Mo": {"Vzz_1e21_V_per_m2": 6.86, "asymmetry": 0.81, "Vzz_axis": "along b", "isotope": "95Mo", "quadrupole_coupling_size_MHz": 3.65, "highest_NQR_line_MHz": 0.996}, "C1": {"Vzz_1e21_V_per_m2": -1.72, "asymmetry": 0.26}, "C2": {"Vzz_1e21_V_per_m2": 1.12, "asymmetry": 0.38}}}, "ground_state": {"method": "r²SCAN", "program": "our DFT code", "energy_above_hull_meV_per_atom": 21, "magnetic_order_without_4f_moments": "none"}, "notes_on_the_results": {"notes": ["In 10²¹ V/m², Vzz comes out as −2.92 (asymmetry 0.45) at Dy. That isn't given as a value, since the 4f electrons are frozen as a round shell, which leaves out their own gradient.", "By Löwdin's projections, Mo's d orbitals hold 4.87 electrons, and dxy + dx²−y² − (dxz + dyz)/2 − dz² is −0.03, with z along the axis of Vzz. These counts move charge from anions to cations, so they compare only between sites with like neighbours, and to about 0.03 electron. A positive imbalance makes Vzz more positive, but uneven p orbitals, which aren't counted, often outweigh it.", "At C1 and C2, a coarser mesh of k-points may change the gradient by up to a quarter, or by 0.04 × 10²¹ V/m² where it is small.", "Where the asymmetry is near 1, Vzz's sign and axis say little."]}, "run_times": {"this_property": ["Our DFT code, r²SCAN single point with electric field gradients, 2 runs (16 atoms): 9 s (448 k-points) and 19 s (896 k-points) on 16 vCPUs (AMD EPYC).", "Our DFT code, r²SCAN single point (16 atoms, 448 k-points): 15 s on 16 vCPUs (AMD EPYC).", "Together these used 11 vCPU-minutes."]}}